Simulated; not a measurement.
{"formula": "Mg7Zr", "space_group": "P-6m2", "property": "Bader charges", "method": {"name": "r²SCAN, with Bader's analysis of the density", "program": "our DFT code", "known_error": "In our tests on over 100 crystals, our DFT code's and VASP's mean charges of an element differed by 0.01 e in the median, and by about 0.3 e at most, in perchlorates, where our DFT code's match a calculation with all the electrons."}, "notes": ["Sites are numbered by element in the order of the structure's list, and are given only where an element's atoms differ by 0.05 e or more.", "A Bader charge is not an oxidation state: in a salt it's usually smaller, and in an alloy it also counts how the atoms share the space.", "Our own script averages the atoms' charges, and gives any maximum of the density on a bond between two like atoms of a non-metal or metalloid to those atoms.", "Electrons between the atoms, as in an electride, count as an atom's unless the density has a maximum there.", "The remaining notes are on the crystal's structure and ground state.", "r²SCAN can give a metal moments that are too large, or that the real one lacks, and can choose the wrong order."], "caution": "The crystal's structure or ground state is in some doubt; see the notes after the results.", "values": {"mean_charges_e": {"Mg": 0.79, "Zr": -4.92}, "charges_of_unlike_sites_e": {"Mg1": 0.43, "Mg2": 0.87, "Mg3": 0.83}, "mean_basin_volumes_Å3": {"Mg": 14.3, "Zr": 74.4}, "electrons_outside_the_atoms_per_formula_unit": 0.62}, "structure": {"cell": {"a": 6.415, "c": 5.059}, "sites": [["Mg", "1a", 0, 0, 0], ["Mg", "3j", 0.4971, 0.5029, 0], ["Mg", "3k", 0.8308, 0.1692, 0.5], ["Zr", "1d", "1/3", "2/3", 0.5]], "relaxed_in": "r²SCAN", "starting_structure": "a calculated one from the Alexandria database"}, "ground_state": {"method": "r²SCAN", "program": "our DFT code", "energy_above_hull_meV_per_atom": 66, "magnetic_order": "ferromagnetic", "kind_of_order_is_decided_in_this_method": false}, "notes_on_the_results": {"notes": ["The density has maxima away from the nuclei, whose 0.62 electrons per formula unit belong to no atom.", "The basins leave out 3% of the cell, where the density is under 0.001 electrons per bohr³ or belongs to no atom.", "The remaining notes are on the crystal's structure and ground state.", "Another structure of this formula, one from Alexandria in space group I4/mmm, lies 48 meV per atom below the crystal.", "The magnetic order is undecided, since the lowest states are too close to rank with confidence."]}, "run_times": {"this_property": ["Our DFT code, r²SCAN single point with Bader charges (8 atoms, 768 k-points, spin-polarised): 3.6 min on 4 vCPUs (Intel Xeon)."]}}